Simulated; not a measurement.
{"formula": "Rb2NaGaI4", "space_group": "P2/m", "property": "refractive index and optical absorption", "method": {"name": "r²SCAN+rVV10 by independent particles, moved to HSE06's gap, without excitons, local fields, phonons or spin–orbit coupling", "program": "dft", "known_error": "In our tests on 54 crystals with direct gaps over 1.2 eV, it missed the refractive index measured below the gap by 3% on average, while Abbe numbers were about a quarter too high, and absorption near the edge was often only half the measured."}, "notes": ["If p, d or f levels of I form a band edge, spin–orbit coupling mixes them, which can shrink the spread between polarisations.", "The onsets share the error of HSE06's gap. In our tests on 31 oxides and halides of Zn, Cd, Ga, In, Ge, Sn or Sb, HSE06's gap was nearly always narrower than the measured one, by 0.55 eV on average.", "Coordinates of k are in the reciprocal axes of the conventional cell.", "The remaining notes are on the crystal's structure and ground state.", "The gap of a halide in r²SCAN+rVV10 is typically 25 to 35% too narrow, by our tests."], "caution": "Some of these results are doubtful; see the notes after them.", "values": {"refractive_index_at_long_wavelengths": 1.93, "electronic_permittivity": 3.74, "refractive_index_at_589_nm": 2.01, "refractive_index_at_589_nm_by_polarisation": {"nearly perpendicular to the ab plane": 1.99, "along b": 2.02, "at 4° from a": 2.02}, "birefringence_at_long_wavelengths": 0.025, "birefringence_at_589_nm": 0.031, "abbe_number": 16, "onset_of_direct_absorption_at_1_per_μm_eV": 3.9, "onset_above_band_gap_eV": 0.15, "onset_of_direct_absorption_at_10_per_μm_eV": 4.24, "direct_absorption_at_589_nm_per_μm": 0, "efficiency_of_an_ideal_solar_cell_0.5_μm_thick_by_direct_absorption_percent": 0.1}, "structure": {"cell": {"a": 8.399, "b": 4.827, "c": 8.531, "beta": 108.97}, "sites": [["Rb", "1a", 0, 0, 0], ["Rb", "1e", 0.5, 0.5, 0], ["Na", "1f", 0, 0.5, 0.5], ["Ga", "1g", 0.5, 0, 0.5], ["I", "2m", 0.2351, 0, 0.7166], ["I", "2n", 0.2563, 0.5, 0.2815]], "relaxed_in": "r²SCAN+rVV10", "starting_structure": "a calculated one from the Alexandria database"}, "ground_state": {"method": "r²SCAN+rVV10", "program": "dft", "energy_above_hull_meV_per_atom": 74, "magnetic_order": "none"}, "notes_on_the_results": {"notes": ["Every transition is moved up by 0.44 eV, which makes the least direct gap 3.84 eV, as in HSE06. The band gap in HSE06 is 3.76 eV, and without phonons nothing is absorbed between the two.", "The transition across r²SCAN+rVV10's least direct gap, at the zone-boundary point k = (0.5, 0, 0), is allowed: its Kane energy 2|p|²/m is 1.35 eV, as a mean over polarisations.", "Some polarisation reaches 1 per μm at 3.85 eV, and at 4.14 eV all of them do, a spread of 0.29 eV. The first polarisation lies nearly perpendicular to the bc plane and the last along b, 90° apart.", "Up to 11 eV, the mean ε₂, smoothed by 0.1 eV, has peaks of 4.8 at 5.0 eV, 6.1 at 6.0 eV, 4.5 at 7.4 eV and 4.2 at 9.0 eV.", "Spin–orbit coupling, which is left out, narrows the least direct gap by 0.10 eV, and may move the onsets by as much."]}, "run_times": {"this_property": ["HSE06 single point with band energies (8 atoms, 16 k-points, bands at 2 k-points): 24 s on 16 vCPUs (Intel Xeon).", "r²SCAN+rVV10 single point with independent-particle optics (8 atoms, 54 k-points, 109 bands, k·p interpolation between the k-points): 83 s on 4 vCPUs (Intel Xeon).", "r²SCAN+rVV10 single point with independent-particle optics (8 atoms, 54 k-points, 1 k-point for the optics, 22 empty bands): 39 s on 4 vCPUs (Intel Xeon).", "Together these used 15 vCPU-minutes."]}}